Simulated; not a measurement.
{"formula": "TiP2Se6", "space_group": "R3", "property": "electronic permittivity and Born charges", "method": {"name": "HSE06 perturbation theory, with the ions held, on the structure from r²SCAN+rVV10", "program": "dft", "known_error": "In our tests of HSE06 on 19 crystals without moments, the electronic permittivity was typically 2% from the measured one, and at worst 35% too low."}, "notes": ["The indices and the reflectance, at normal incidence, hold well below the gap and above the vibrations, and the polarisability is by Clausius and Mossotti's relation. A single permittivity is a mean over directions, and the single index and the reflectance follow from the mean electronic permittivity. The principal indices are listed lowest first, and the birefringence is their spread.", "Tensors have x along a and y in the plane of a and b, and a Born tensor is that of the atom at its site's listed position, with a row for each direction of the field. An element's sites are numbered in the structure's order.", "The structure's stability wasn't tested in HSE06.", "The remaining notes are on the crystal's structure and ground state.", "The gap in r²SCAN+rVV10 is typically 20 to 30% too narrow, by our tests."], "caution": "Some of these results are doubtful; see the notes after them.", "values": {"electronic_permittivity": 8.01, "refractive_index": 2.83, "principal_refractive_indices": [2.377, 3.031, 3.031], "birefringence": 0.654, "reflectance_below_the_gap": 0.228, "electronic_polarisability_Å3_per_formula_unit": 38.7, "electronic_permittivity_tensor": [[9.19, 0, 0], [0, 9.19, 0], [0, 0, 5.65]], "born_charges_e": [{"site": "Ti", "mean": 3.87, "tensor": [[4.27, -0.04, 0], [0.04, 4.27, 0], [0, 0, 3.07]]}, {"site": "P1", "mean": 1.97, "tensor": [[2.81, 1.42, 0], [-1.42, 2.81, 0], [0, 0, 0.3]]}, {"site": "P2", "mean": 1.96, "tensor": [[2.89, -1.39, 0], [1.39, 2.89, 0], [0, 0, 0.11]]}, {"site": "Se1", "mean": -1.3, "tensor": [[-1.64, -0.75, 0.64], [-0.84, -1.72, 0.61], [0.28, 0.39, -0.54]]}, {"site": "Se2", "mean": -1.31, "tensor": [[-2.34, -0.37, -0.87], [-0.29, -0.96, -0.32], [-0.46, -0.03, -0.62]]}]}, "structure": {"cell": {"a": 6.348, "c": 19.896}, "sites": [["Ti", "3a", 0, 0, 0], ["P", "3a", 0, 0, 0.2775], ["P", "3a", 0, 0, 0.3873], ["Se", "9b", 0.0178, 0.3722, 0.7506], ["Se", "9b", 0.0202, 0.6453, 0.5817]], "relaxed_in": "r²SCAN+rVV10", "starting_structure": "a calculated one from the Alexandria database"}, "ground_state": {"method": "r²SCAN+rVV10", "program": "dft", "energy_above_hull_meV_per_atom": 0, "magnetic_order": "none"}, "notes_on_the_results": {"notes": ["Where the gap without exact exchange is narrow or closed, as it is here, HSE06's electronic permittivity can be far off."]}, "run_times": {"this_property": ["HSE06 single point (9 atoms, 50 k-points): 20 s on 16 vCPUs (AMD EPYC).", "HSE06 DFPT permittivity and Born charges with their ground state (9 atoms, 50 k-points, further k-points of its own for the field's response): 89 s on 32 vCPUs (AMD EPYC).", "Together these used 53 vCPU-minutes."]}}